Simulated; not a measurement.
{"formula": "K2HfSnS4", "space_group": "P2/m", "property": "band gap", "method": {"name": "HSE06, without phonons or spin–orbit coupling, but for the values that name the coupling", "program": "dft", "known_error": "In our tests on 27 semiconductors to which it gave under 1 eV, HSE06 missed the measured gap by 0.2 eV on average."}, "notes": ["The change that spin–orbit coupling makes to the gap is from HSE06 made self-consistent with it.", "Coordinates of k are in the reciprocal axes of the conventional cell."], "values": {"band_gap_eV": 0.59, "gap_type": "indirect", "valence_top_at": "zone-boundary point k = (0.5, 0, 0)", "conduction_bottom_at": "Γ", "least_direct_gap_eV": 0.79, "least_direct_gap_at": "zone-boundary point k = (0.5, 0, 0)", "band_gap_with_spin_orbit_eV": 0.59, "least_direct_gap_with_spin_orbit_eV": 0.79}, "structure": {"cell": {"a": 7.085, "b": 3.894, "c": 7.448, "beta": 106.63}, "sites": [["K", "1a", 0, 0, 0], ["K", "1e", 0.5, 0.5, 0], ["Hf", "1f", 0, 0.5, 0.5], ["Sn", "1g", 0.5, 0, 0.5], ["S", "2m", 0.209, 0, 0.6949], ["S", "2n", 0.2339, 0.5, 0.2984]], "relaxed_in": "r²SCAN+rVV10", "starting_structure": "a calculated one from the Alexandria database"}, "ground_state": {"method": "r²SCAN+rVV10", "program": "dft", "energy_above_hull_meV_per_atom": 23, "band_gap_eV": 0.16, "band_gap_with_spin_orbit_eV": 0.16, "magnetic_order": "none"}, "run_times": {"this_property": ["HSE06 single point with band energies, 3 runs (8 atoms): from 15 s (30 k-points, bands at 1 k-point) to 29 s (80 k-points, bands at 4 k-points) on 16 vCPUs (Intel Xeon), summing to 70 s.", "HSE06+SOC single point with band energies (8 atoms, 30 k-points, bands at 1 k-point): 78 s on 16 vCPUs (Intel Xeon).", "Together these used 39 vCPU-minutes."]}}